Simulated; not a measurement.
{"defect": "a vacancy of N", "passivant": "2 H", "place": "1.5 Å into the Al₀.₂₅Ga₀.₇₅N from interface 1, the Ga face, (0001), of Al₀.₂₅Ga₀.₇₅N under Al₂O₃", "stack": "Al₂O₃ on Al₀.₂₅Ga₀.₇₅N(0001)", "series": ["the passivants of one N vacancy (at N122, a vacancy of N) in a stack of Al₂O₃ on Al₀.₂₅Ga₀.₇₅N(0001), by the passivant"], "model": "The clean cell has 285 atoms and is 11.5 × 11.5 Å in the plane. It repeats 13 Å of Al₀.₂₅Ga₀.₇₅N and 11 Å of amorphous Al₂O₃, with no vacuum. The cell is a periodic stack of 13 Å of Al₀.₂₅Ga₀.₇₅N(0001), at GaN's r²SCAN lattice in the plane, and 11 Å of amorphous Al₂O₃, of about 3.2 g/cm³. The alloy's Al atoms lie at random, while its band edges are those of an ordered crystal. The channel's two faces have 12 N–Al, 10 Ga–O, 4 Al–O, 3 N–H and 1 Ga–H bonds. The film has just enough oxygen to close every shell. The learned potentials NEP89 and PET-MAD melted the film and cooled it over about 110 ps, with restraints that kept the faces' chosen bonds, the layers and a small dipole, and hindered its crystallising. It was chosen from several such quenches for a clean gap and a weak field in the channel, in r²SCAN, as Al₂O₃ on GaN(0001), whose elements were then changed. r²SCAN made and undid 24 defects in it, to let it settle, and relaxed its atoms and its period. A real interface has many local structures, and this is only one model. The disorder of so small a cell leaves a built-in field of about 0.6 V/nm in the film, in HSE06, which shifts its levels with depth. The Al₂O₃ has partly ordered, following the crystal, with its O in five planes, so it is no true glass, though its band edges are taken as the glass's.", "method": "Plane-wave PAW DFT in our DFT code, with waves that fade out about a cutoff of 510 eV and end at 561, the one k-point (¼, ¼, ¼) and 0.01 eV of Gaussian smearing. The meta-GGA r²SCAN and the screened hybrid HSE06 each relaxed all the atoms, at a fixed lattice. The learned potential PET-MAD, which knows no charge, relaxed 86 starts of the bare defect and 64 with the passivant, and proposed their forms. Rough neutral single points, and then the relaxed states' orbitals, suggested which charges could be stable with the Fermi level between about -0.2 and 5.2 eV on HSE06's scale below. No charge past ±4 was tried, nor past ±2 in a cell that differs from the clean one only by an O atom or an added H. This case is an exception, as its search went on to +5. r²SCAN relaxed the likeliest forms, and any that were built by rule, with the charge +3, +2, +1, 0, −1, −2, −3 or −4 when bare and +5, +4, +3, +2, +1, 0, −1, −2, −3 or −4 with the passivant. In each charge that the bare defect or the passivated one held, it also relaxed any new form among the lowest two that another learned potential found from those forms and 32 or more distortions. For the bare and the passivated defect that search had two rounds, whose starts and forms are counted together, repeats included. The second had more and other distortions, and handed up to twice as many forms to r²SCAN. Since the first binding energies suggested that the two cells had settled differently, each was then also started from the other's stable states, with the passivant taken out or put in as ions. The search also started again from lower forms that other searches of this cell had reached. The bare defect's new moves were then tried in the passivated cell too. After that, each cell was started from the other's stable states, with the passivant taken out or put in as ions. In the end, in the model of the images, one Gaussian and its dipole were replaced, unless that gave a lower energy, by three Gaussian charges of either sign, at the defect's centre and 4 Å above and below it, which add up to its own and are fitted to the far atoms' potential. The forms were then ranked again. HSE06 relaxed the lowest of them, and further starts. Each charge's lowest state was then solved again with a free spin and a search for lower electronic states. A charge counts only if it stays at the defect, and its periodic images are removed by this study's own solution of Komsa and Pasquarello's model for layered dielectrics. The single points are only of the charges that HSE06 holds. So small a cell can't show a shallow level. A layer's band edges are calculated apart, in the same functional on a k-mesh, and lined up by the potential at its inner atoms. They are the bulk material's, and lack a thin layer's confinement, though a monolayer's are those of the lone sheet. A crystal's have r²SCAN's shift from spin–orbit coupling, which nothing else has, and a glass's lie in the tails of its bands. No energy has vibrations or temperature.", "known_errors": "Against 10 measured activation energies of H₂'s reaction with dangling bonds and of the H's loss, with zero-point terms, HSE06 was 0.35 eV off on average (16% of their size). That missed our marks, but beat predicting no change between like cases. The others' mean misses were: HISS 0.36 eV (17%), r²SCAN 0.39 eV (18%). At the Si and Ge of a channel, its barriers counted from H₂ in the gas were on average 0.33 eV too low (21%), and its energies to free an H atom 0.48 eV too high (18%). Some of the measured barriers count from H₂ dissolved in the oxide, which could move that first error by 0.1 eV (6%) either way. Those are all in Si, SiGe, SiC or SiO₂, and no other material's, passivant's or step's energy was checked. r²SCAN's anharmonic X–H stretches were on average 2.6% from 12 measured ones, some of them on free surfaces. That failed our check, as it did no better between like cases than predicting no change. Against 10 measured levels of dangling bonds at Si and SiC under SiO₂, HSE06 was 0.58 eV off on average (28% of the gap). That failed our check, as it did no better between like cases than predicting no change. On Si its +1/0 levels were on average 0.31 eV too low (28%), and its 0/−1 levels 0.13 eV too high (12%). On SiC those of a C adatom over a second-layer C, which may not be the measured centre, were 2.01 eV too high (62%). On the hollow site, which was tried afterwards, its +1/0 level was 0.43 eV too low (13%), and its 0/−1 level 0.92 eV too high (28%). Against 46 measured levels of main-group defects in bulk crystals, placed in the middle of such stacks' channels, HSE06 gave a value for 43, and was 0.13 eV off on average (7% of the gap). That missed our marks, but beat predicting no change between like cases. Against 24 measured levels of transition metals placed likewise, HSE06 was 0.18 eV off on average (13% of the gap). That passed our check. Against 9 measured levels in insulators, which are less surely assigned, HSE06 gave a value for 7, and was 0.54 eV off on average (8% of the insulator's calculated gap), mostly too low. That missed our marks, but beat predicting no change between like cases. Against 36 measured valence offsets at insulators, HSE06 was 0.73 eV off on average (36% of their size), mostly too low. That missed our marks, but beat predicting no change between like cases. HSE06's isotropic hyperfine couplings were a median of 22% from 9 measured ones. That missed our marks, but beat predicting no change between like cases. This stack's HSE06 barrier for holes from Al₀.₂₅Ga₀.₇₅N into amorphous Al₂O₃, at its (0001) face, is 0.77 eV (77%) under the median of 2 laboratories' measurements. This stack's HSE06 barrier for electrons from Al₀.₂₅Ga₀.₇₅N into amorphous Al₂O₃, at its (0001) face, is 0.64 eV (30%) under one laboratory's measurement. A 4×4 k-mesh moved r²SCAN's formation energies of seven defects by up to 0.03 eV (about 1%) in a stack on Si that is 12 Å wide, and a Si vacancy's by 0.18 eV (about 5%) in one of 11 Å. The search for forms had one round unless the method says two, and it can miss a lower one, above all in a glass. After one round, a harder search put some charge over 0.1 eV lower in r²SCAN in 18 of 70 random defects, by 0.55 eV on average (19% of those formation energies) and up to 1.3. After two, a third round did so in 8 of 50 others, by 0.47 eV on average (23% of those formation energies) and up to 1.0. A state with fewer than two unpaired electrons had our DFT code's light search for lower electronic states, and its standard one lowered none of 180 such states. In 139 defects, VASP's r²SCAN levels on the same structures differed by 0.02 eV on average (0.8% of the first layer's HSE06 gap). In 73 cases drawn at random, a wider search from another seed found a passivated form over 0.1 eV lower in r²SCAN for 21, by up to 3.44 eV (74% of its binding energy). In 69 cases, VASP's r²SCAN binding energy on the same structures differed by 0.03 eV on average (0.5%).", "notes": ["In HSE06's charge +5 the passivant has left the vacancy's neighbours, and bonds only to O171 and O181. The stack's own O155 lies within 1.2 Å of the vacant site, so that charge's energies and levels aren't those of an open vacancy.", "In HSE06's charge +4 the passivant has left the vacancy's neighbours, and bonds only to O171 and O181. The stack's own O155 lies within 1.2 Å of the vacant site, so that charge's energies and levels aren't those of an open vacancy.", "In HSE06's charge +3 the passivant has left the vacancy's neighbours, and bonds only to O171 and O181. The stack's own O155 lies within 1.2 Å of the vacant site, so that charge's energies and levels aren't those of an open vacancy.", "The lone interstitial: In HSE06's charge +1 it brings the new bonds Ga46–H286 and N61–H286. In HSE06's charge −1 it brings the new bonds Al47–H286, Ga48–H286 and Ga52–H286.", "At a level outside the gap of Al₀.₂₅Ga₀.₇₅N, one of the two charges would in time give its carrier to those bands. It stays at the defect here, since this thin cell's gap is wider or its own atoms hold it.", "Bare: In HSE06's charge +3, +2 and +1 a neighbouring O has moved into the vacant site and left its own, which makes another defect. So a level between such a charge and another joins two different defects.", "Bare: In HSE06 these atoms have left their sites in the clean stack, by up to 2.6 Å: in charge +3, O181. The energies and levels of such a charge include that rearrangement.", "With the passivant: In HSE06's charge +5, +4 and +3 a neighbouring O has moved into the vacant site and left its own, which makes another defect. So a level between such a charge and another joins two different defects.", "With the passivant: In HSE06 these atoms have left their sites in the clean stack, by up to 2.9 Å: in charge +5 and +4, O152 and O181; in charge +3, O152. The energies and levels of such a charge include that rearrangement.", "With the passivant: In charge −3 the atoms ended in different forms in HSE06 and r²SCAN, so part of their difference is one of structure.", "With the passivant: In charge +5 it lies 0.8 Å into the amorphous Al₂O₃ from interface 1, the Ga face, (0001), of Al₀.₂₅Ga₀.₇₅N under Al₂O₃.", "With the passivant: In charge +4 it lies 0.8 Å into the amorphous Al₂O₃ from interface 1, the Ga face, (0001), of Al₀.₂₅Ga₀.₇₅N under Al₂O₃.", "With the passivant: In charge +3 it lies 0.9 Å into the amorphous Al₂O₃ from interface 1, the Ga face, (0001), of Al₀.₂₅Ga₀.₇₅N under Al₂O₃.", "With the passivant: In charge +2 it lies 0.3 Å into the Al₀.₂₅Ga₀.₇₅N from interface 1, the Ga face, (0001), of Al₀.₂₅Ga₀.₇₅N under Al₂O₃."], "conventions": "Edges, levels and orbitals count from each functional's own valence edge of Al₀.₂₅Ga₀.₇₅N, where that layer comes nearest to the bare defect, though a lone interstitial inside that layer counts from the edge at its own place. A built-in field makes that edge vary with depth, which moves any energy that changes the charge. A binding energy is what it takes to remove the passivant, and a reaction energy is negative where passivation gives energy off. An energy at an edge or at mid-gap has the Fermi level there in Al₀.₂₅Ga₀.₇₅N, and each defect in its lowest held charge. Atoms keep their numbers in the clean stack, added ones follow those, and z runs across the layers. Each near atom is at its periodic image nearest the defect, so a bond may cross the cell's edge. An IAO charge is an atom's charge in our DFT code's intrinsic atomic orbitals.", "band_edges_eV": {"HSE06": {"Al₀.₂₅Ga₀.₇₅N": {"valence": 0.0, "conduction": 3.71}, "amorphous Al₂O₃": {"valence": -0.22, "conduction": 5.22}}, "HISS": {"Al₀.₂₅Ga₀.₇₅N": {"valence": 0.0, "conduction": 4.6}, "amorphous Al₂O₃": {"valence": -0.44, "conduction": 6.07}}, "TASK": {"Al₀.₂₅Ga₀.₇₅N": {"valence": 0.0, "conduction": 3.67}, "amorphous Al₂O₃": {"valence": -0.07, "conduction": 6.05}}, "r²SCAN": {"Al₀.₂₅Ga₀.₇₅N": {"valence": 0.0, "conduction": 2.89}, "amorphous Al₂O₃": {"valence": 0.03, "conduction": 4.41}}, "G₀W₀ from HSE06, in the bulk crystal, on HSE06's scale, with no like correction to the defect's levels": {"known_error": "G₀W₀'s edges aren't shown to be better than the hybrids'. It has no vertex terms or vibrations, its gap of Si is 1.41 eV, or 26% over the 1.12 measured at room temperature, and a start from r²SCAN made seven crystals' gaps 6 to 15% narrower.", "Al₀.₂₅Ga₀.₇₅N": {"valence": -0.83, "conduction": 3.65}}}, "binding_energy_eV": {"against 2 free H atoms": {"with both in charge +3": {"HSE06": 3.41, "HISS": 3.38, "r²SCAN": 3.42}, "with both in charge +2": {"HSE06": 3.53, "HISS": 3.59, "r²SCAN": 3.65}, "with both in charge +1": {"HSE06": 3.6, "HISS": 3.79, "r²SCAN": 3.82}, "with both in charge 0": {"HSE06": 4.28, "HISS": 4.49, "r²SCAN": 4.5}, "with both in charge −1": {"HSE06": 4.91, "HISS": 5.13, "r²SCAN": 5.1}, "with both in charge −2": {"HSE06": 4.66, "HISS": 4.81, "r²SCAN": 4.86}, "with both in charge −3": {"HSE06": 4.4, "HISS": 4.57, "r²SCAN": 4.59}, "at the valence edge": {"HSE06": 6.22, "HISS": 7.21, "r²SCAN": 5.0}, "at mid-gap": {"HSE06": 3.41, "HISS": 3.38, "r²SCAN": 3.7}, "at the conduction edge": {"HSE06": 4.91, "HISS": 5.13, "r²SCAN": 4.65}}, "against 2 separate atoms of interstitial H, as found at one place 5.0 Å into the Al₀.₂₅Ga₀.₇₅N": {"at mid-gap, where HSE06 gives that the charge +1": {"HSE06": 1.03, "r²SCAN": 1.55}, "at the conduction edge, where HSE06 gives that the charge −1": {"HSE06": 2.98, "r²SCAN": 3.02}}}, "reaction_energy_at_mid-gap_eV": {"exchanging atoms with H₂ molecules": {"HSE06": 1.12, "HISS": 1.15, "r²SCAN": 0.97}}, "effect on the gap of Al₀.₂₅Ga₀.₇₅N": {"bare, it has a deep level in the gap; with the passivant, it has a deep level in the gap, but in charge +5 and +3 the passivant has left the vacancy": ["HSE06", "HISS", "TASK", "r²SCAN"]}, "lowest_held_charges_as_the_Fermi_level_rises_through_that_gap": {"bare": {"HSE06": ["+3", "+1", "−1"], "HISS": ["+3", "+1", "−1"], "TASK": ["+3", "+1", "−1"], "r²SCAN": ["+3", "+1"]}, "passivated": {"HSE06": ["+5", "+3", "+1", "−1"], "HISS": ["+5", "+3", "+1", "−1"], "TASK": ["+5", "+3", "+1", "−1"], "r²SCAN": ["+5", "+3", "+1", "−1"]}}, "charge_transition_levels_eV": {"bare": {"+3/+2, which are never the lowest together in HSE06": {"HSE06": 2.79, "HISS": 3.3, "TASK": 2.34, "r²SCAN": 2.1}, "+3/+1": {"HSE06": 2.12, "HISS": 2.62, "TASK": 1.69, "r²SCAN": 1.5}, "+2/+1, which are never the lowest together in HSE06": {"HSE06": 1.45, "HISS": 1.95, "TASK": 1.03, "r²SCAN": 0.91}, "+1/0, which are never the lowest together in HSE06": {"HSE06": 4.08, "HISS": 4.69, "TASK": 3.75, "r²SCAN": 3.46}, "+1/−1": {"HSE06": 3.71, "HISS": 4.28, "TASK": 3.37, "r²SCAN": 3.12}, "0/−1, which are never the lowest together in HSE06": {"HSE06": 3.33, "HISS": 3.88, "TASK": 2.98, "r²SCAN": 2.78}, "−1/−2": {"HSE06": 4.32, "HISS": 4.9, "TASK": 4.03, "r²SCAN": 3.65}, "−2/−3": {"HSE06": 4.36, "HISS": 4.94, "TASK": 4.02, "r²SCAN": 3.78}}, "passivated": {"+5/+4, which are never the lowest together in HSE06": {"HSE06": 1.55, "HISS": 2.05, "TASK": 1.13, "r²SCAN": 0.88}, "+5/+3": {"HSE06": 1.41, "HISS": 1.91, "TASK": 0.96, "r²SCAN": 0.79}, "+4/+3, which are never the lowest together in HSE06": {"HSE06": 1.26, "HISS": 1.78, "TASK": 0.8, "r²SCAN": 0.69}, "+3/+2, which are never the lowest together in HSE06": {"HSE06": 2.67, "HISS": 3.09, "TASK": 1.88, "r²SCAN": 1.87}, "+3/+1": {"HSE06": 2.03, "HISS": 2.42, "TASK": 1.17, "r²SCAN": 1.31}, "+2/+1, which are never the lowest together in HSE06": {"HSE06": 1.39, "HISS": 1.75, "TASK": 0.45, "r²SCAN": 0.74}, "+1/0, which are never the lowest together in HSE06": {"HSE06": 3.4, "HISS": 3.99, "TASK": 3.14, "r²SCAN": 2.78}, "+1/−1": {"HSE06": 3.05, "HISS": 3.61, "TASK": 2.68, "r²SCAN": 2.48}, "0/−1, which are never the lowest together in HSE06": {"HSE06": 2.71, "HISS": 3.24, "TASK": 2.22, "r²SCAN": 2.18}, "−1/−2": {"HSE06": 4.57, "HISS": 5.22, "TASK": 4.29, "r²SCAN": 3.89}, "−2/−3": {"HSE06": 4.63, "HISS": 5.18, "TASK": 4.4, "r²SCAN": 4.05}}}, "agreement_of_the_functionals": {"spread_of_the_binding_energy_at_mid-gap": "0.32 eV, or 9% of HSE06's binding energy", "all_give_the_reaction_with_the_elements_one_sign": true}, "bare_at_mid-gap_in_HSE06": [{"charge": "+3", "net_spin_moment_mu_B": 0, "atoms": [{"atom": "Al143", "bonds_angstrom": {"O158": 1.802, "N125": 1.873, "N129": 1.892, "O155": 1.925}, "bond_angles_degrees": [99.3, 107.4, 108.5, 109.1, 114.1, 117.5], "iao_charge": 1.2, "iao_charge_in_the_clean_stack": 1.15}, {"atom": "Ga140", "bonds_angstrom": {"N127": 1.9, "O152": 1.907, "N126": 1.917, "O155": 2.025}, "bond_angles_degrees": [93.1, 98.8, 107.1, 112.7, 112.9, 130.6], "iao_charge": 1.0, "iao_charge_in_the_clean_stack": 0.94}, {"atom": "Ga137", "bonds_angstrom": {"N121": 1.907, "N123": 1.91, "O181": 2.016, "O155": 2.025}, "bond_angles_degrees": [103.4, 105.1, 106.6, 107.0, 116.4, 118.9], "iao_charge": 0.99, "iao_charge_in_the_clean_stack": 0.92}, {"atom": "Ga107", "bonds_angstrom": {"N98": 1.906, "N95": 1.911, "N92": 1.914, "O155": 2.136}, "bond_angles_degrees": [102.2, 105.3, 107.4, 111.8, 113.4, 115.6], "iao_charge": 0.9, "iao_charge_in_the_clean_stack": 0.85}, {"atom": "O152", "bonds_angstrom": {"Al213": 1.813, "Al279": 1.854, "Ga140": 1.907}, "bond_angles_degrees": [93.5, 115.9, 147.7], "iao_charge": -0.84, "iao_charge_in_the_clean_stack": -0.83}, {"atom": "Al196", "bonds_angstrom": {"O153": 1.769, "O163": 1.791, "O234": 1.852, "O181": 1.863}, "bond_angles_degrees": [82.7, 96.2, 107.6, 109.5, 118.9, 137.9], "iao_charge": 1.39, "iao_charge_in_the_clean_stack": 1.34}, {"atom": "O155", "bonds_angstrom": {"Al143": 1.925, "Ga137": 2.025, "Ga140": 2.025, "Ga107": 2.136}, "bond_angles_degrees": [103.3, 107.2, 107.4, 109.9, 112.0, 116.1], "iao_charge": -0.73, "iao_charge_in_the_clean_stack": -0.85}, {"atom": "Al213", "bonds_angstrom": {"O212": 1.783, "O238": 1.789, "O181": 1.806, "O152": 1.813}, "bond_angles_degrees": [92.0, 107.4, 108.8, 110.8, 118.3, 119.3], "iao_charge": 1.33, "iao_charge_in_the_clean_stack": 1.33}], "distances_across_the_defect_angstrom": {"Ga140–Ga107": 3.26, "Ga140–Ga137": 3.26, "Al143–Ga140": 3.28, "Al143–Ga107": 3.33, "Ga137–Ga107": 3.35, "Al143–Ga137": 3.35}, "new_bonds_angstrom": {"Ga107–O155": 2.14, "Ga137–O155": 2.02, "Ga137–O181": 2.02, "Ga140–O152": 1.91, "Al143–O155": 1.93, "O152–Al279": 1.85, "O181–Al213": 1.81}, "broken_bonds_angstrom": {"Ga137–O152": 3.13, "O152–Al196": 4.64, "O155–Al213": 3.7, "O155–Al279": 4.58, "Al173–O263": 2.46, "O181–Al209": 4.66, "O181–Al252": 4.04, "Al182–O239": 2.9, "Al226–O260": 2.88}, "largest_move_of_a_host_atom_angstrom": {"within 5 Å": 2.94, "beyond": 0.69}, "included_correction_for_periodic_images_eV": 1.13}], "passivated_in_HSE06": [{"charge": "+5", "net_spin_moment_mu_B": 0, "atoms": [{"atom": "H286", "bonds_angstrom": {"O171": 0.969}, "iao_charge": 0.41}, {"atom": "H287", "bonds_angstrom": {"O181": 1.046}, "iao_charge": 0.37}, {"atom": "Al143", "bonds_angstrom": {"O158": 1.858, "N125": 1.864, "N129": 1.878, "O155": 1.914}, "bond_angles_degrees": [100.1, 105.6, 108.4, 109.4, 111.2, 121.4], "iao_charge": 1.21, "iao_charge_in_the_clean_stack": 1.15}, {"atom": "Ga140", "bonds_angstrom": {"N127": 1.892, "N126": 1.915, "O152": 1.947, "O155": 2.025}, "bond_angles_degrees": [95.0, 97.4, 103.5, 113.3, 113.5, 132.9], "iao_charge": 1.0, "iao_charge_in_the_clean_stack": 0.94}, {"atom": "Ga137", "bonds_angstrom": {"N123": 1.872, "N121": 1.874, "O155": 1.919}, "bond_angles_degrees": [115.2, 117.7, 127.0], "iao_charge": 0.96, "iao_charge_in_the_clean_stack": 0.92}, {"atom": "Ga107", "bonds_angstrom": {"N98": 1.878, "N95": 1.882, "N92": 1.932, "O155": 2.214}, "bond_angles_degrees": [94.9, 103.1, 105.0, 115.2, 116.8, 117.2], "iao_charge": 0.91, "iao_charge_in_the_clean_stack": 0.85}, {"atom": "O152", "bonds_angstrom": {"Al213": 1.785, "Al279": 1.891, "Ga140": 1.947}, "bond_angles_degrees": [90.9, 114.1, 154.3], "iao_charge": -0.84, "iao_charge_in_the_clean_stack": -0.83}, {"atom": "Al196", "bonds_angstrom": {"O153": 1.744, "O163": 1.784, "O234": 1.816, "O181": 1.847}, "bond_angles_degrees": [86.9, 101.5, 109.8, 113.5, 119.1, 124.1], "iao_charge": 1.41, "iao_charge_in_the_clean_stack": 1.34}], "distances_across_the_defect_angstrom": {"Ga137–Ga107": 2.93, "Ga140–Ga137": 3.25, "Al143–Ga140": 3.32, "Al143–Ga137": 3.34, "Ga140–Ga107": 3.36, "Al143–Ga107": 3.4}, "new_bonds_angstrom": {"Ga107–O155": 2.21, "Ga137–O155": 1.92, "Ga140–O152": 1.95, "Al143–O155": 1.91, "O152–Al279": 1.89, "O171–H286": 0.97, "Al173–O243": 2.08, "O181–Al213": 1.83, "O181–H287": 1.05, "Al209–O260": 2.24, "O212–Al228": 1.99}, "broken_bonds_angstrom": {"Ga137–O152": 3.46, "O152–Al196": 4.7, "O155–Al213": 3.94, "O155–Al279": 4.68, "O171–Al231": 3.28, "Al173–O263": 2.67, "O181–Al209": 4.11, "O181–Al252": 3.24, "Al182–O239": 2.85, "Al192–O239": 2.32, "O212–Al230": 2.78, "Al226–O260": 3.07}, "largest_move_of_a_host_atom_angstrom": {"within 5 Å": 2.97, "beyond": 0.69}, "included_correction_for_periodic_images_eV": 3.15}, {"charge": "+4", "net_spin_moment_mu_B": 1, "atoms": [{"atom": "H286", "bonds_angstrom": {"O171": 0.97}, "iao_charge": 0.41}, {"atom": "H287", "bonds_angstrom": {"O181": 1.033}, "iao_charge": 0.37}, {"atom": "Al143", "bonds_angstrom": {"O158": 1.863, "N125": 1.867, "N129": 1.88, "O155": 1.896}, "bond_angles_degrees": [102.3, 105.0, 108.7, 110.1, 110.2, 120.0], "iao_charge": 1.21, "iao_charge_in_the_clean_stack": 1.15}, {"atom": "Ga140", "bonds_angstrom": {"N127": 1.894, "N126": 1.919, "O152": 1.956, "O155": 1.998}, "bond_angles_degrees": [96.9, 97.9, 103.1, 113.4, 114.5, 130.5], "iao_charge": 1.0, "iao_charge_in_the_clean_stack": 0.94}, {"atom": "Ga137", "bonds_angstrom": {"N121": 1.95, "N123": 1.956, "O155": 2.067}, "bond_angles_degrees": [107.5, 107.9, 115.7], "iao_charge": 0.64, "iao_charge_in_the_clean_stack": 0.92}, {"atom": "Ga107", "bonds_angstrom": {"N98": 1.904, "N95": 1.909, "N92": 1.92, "O155": 2.082}, "bond_angles_degrees": [104.2, 104.2, 106.1, 112.8, 113.2, 115.1], "iao_charge": 0.9, "iao_charge_in_the_clean_stack": 0.85}, {"atom": "O152", "bonds_angstrom": {"Al213": 1.799, "Al279": 1.87, "Ga140": 1.956}, "bond_angles_degrees": [91.6, 115.9, 150.3], "iao_charge": -0.84, "iao_charge_in_the_clean_stack": -0.83}, {"atom": "Al196", "bonds_angstrom": {"O153": 1.745, "O163": 1.784, "O234": 1.814, "O181": 1.824}, "bond_angles_degrees": [87.3, 103.9, 114.1, 114.9, 115.8, 117.8], "iao_charge": 1.39, "iao_charge_in_the_clean_stack": 1.34}], "distances_across_the_defect_angstrom": {"Ga140–Ga137": 3.2, "Ga140–Ga107": 3.27, "Al143–Ga137": 3.28, "Al143–Ga140": 3.29, "Ga137–Ga107": 3.31, "Al143–Ga107": 3.32}, "new_bonds_angstrom": {"Ga107–O155": 2.08, "Ga137–O155": 2.07, "Ga140–O152": 1.96, "Al143–O155": 1.9, "O152–Al279": 1.87, "O171–H286": 0.97, "Al173–O243": 2.1, "O181–Al213": 1.85, "O181–H287": 1.03, "Al209–O260": 2.24, "O212–Al228": 2.0}, "broken_bonds_angstrom": {"Ga137–O152": 3.14, "O152–Al196": 4.79, "O155–Al213": 3.95, "O155–Al279": 4.71, "O171–Al231": 3.24, "Al173–O263": 2.56, "O181–Al209": 3.85, "O181–Al252": 3.05, "Al182–O239": 2.81, "O212–Al230": 2.75, "Al226–O260": 3.03}, "largest_move_of_a_host_atom_angstrom": {"within 5 Å": 3.0, "beyond": 0.67}, "hirshfeld_spins": {"Ga137": 0.41, "N121": 0.1, "N123": 0.08, "Al213": 0.07}, "hyperfine_couplings_MHz": [{"atom": "Ga137", "isotope": "Ga-69", "isotropic": 2590.7, "principal_values": [2494.6, 2499.0, 2778.3]}, {"atom": "O181", "isotope": "O-17", "isotropic": -65.5, "principal_values": [-82.3, -57.2, -56.9]}, {"atom": "O155", "isotope": "O-17", "isotropic": -53.9, "principal_values": [-68.8, -46.5, -46.4]}, {"atom": "N121", "isotope": "N-14", "isotropic": 31.3, "principal_values": [25.9, 26.2, 41.8]}], "localised_orbitals": [{"eV": 0.46, "spin": "up", "filling": 1.0, "share_on_the_near_atoms": 0.61, "largest_shares": {"Ga137": 0.4, "N121": 0.1, "N123": 0.09, "O181": 0.07}}, {"eV": 2.38, "spin": "down", "filling": 0.0, "share_on_the_near_atoms": 0.58, "largest_shares": {"Ga137": 0.32, "N121": 0.08, "N123": 0.07, "O181": 0.06}}, {"eV": 4.01, "spin": "up", "filling": 0.0, "share_on_the_near_atoms": 0.38, "largest_shares": {"Ga140": 0.08, "Ga137": 0.06, "O155": 0.06, "N126": 0.04}}], "included_correction_for_periodic_images_eV": 1.98}, {"charge": "+3", "net_spin_moment_mu_B": 0, "atoms": [{"atom": "H286", "bonds_angstrom": {"O171": 0.968}, "iao_charge": 0.41}, {"atom": "H287", "bonds_angstrom": {"O181": 1.008}, "iao_charge": 0.36}, {"atom": "Al143", "bonds_angstrom": {"O158": 1.84, "N125": 1.871, "O155": 1.877, "N129": 1.884}, "bond_angles_degrees": [104.1, 104.8, 109.0, 109.2, 110.8, 118.7], "iao_charge": 1.21, "iao_charge_in_the_clean_stack": 1.15}, {"atom": "Ga140", "bonds_angstrom": {"N127": 1.903, "O152": 1.91, "N126": 1.923, "O155": 1.986}, "bond_angles_degrees": [98.1, 100.4, 102.9, 113.4, 114.8, 127.3], "iao_charge": 0.99, "iao_charge_in_the_clean_stack": 0.94}, {"atom": "Ga137", "bonds_angstrom": {"N121": 2.031, "N123": 2.042, "O155": 2.213, "Al213": 2.749}, "bond_angles_degrees": [97.2, 99.5, 100.5, 105.8, 108.1, 138.5], "iao_charge": 0.45, "iao_charge_in_the_clean_stack": 0.92}, {"atom": "Ga107", "bonds_angstrom": {"N98": 1.918, "N95": 1.922, "N92": 1.922, "O155": 2.03}, "bond_angles_degrees": [105.0, 106.9, 107.3, 111.1, 112.0, 113.9], "iao_charge": 0.91, "iao_charge_in_the_clean_stack": 0.85}, {"atom": "O152", "bonds_angstrom": {"Al279": 1.824, "Al213": 1.859, "Ga140": 1.91}, "bond_angles_degrees": [93.6, 119.5, 138.0], "iao_charge": -0.84, "iao_charge_in_the_clean_stack": -0.83}, {"atom": "Al196", "bonds_angstrom": {"O153": 1.75, "O163": 1.784, "O181": 1.795, "O234": 1.816}, "bond_angles_degrees": [87.2, 107.3, 107.9, 115.7, 116.2, 118.2], "iao_charge": 1.37, "iao_charge_in_the_clean_stack": 1.34}], "distances_across_the_defect_angstrom": {"Ga140–Ga137": 3.21, "Ga140–Ga107": 3.22, "Al143–Ga107": 3.26, "Al143–Ga140": 3.29, "Al143–Ga137": 3.31, "Ga137–Ga107": 3.52}, "new_bonds_angstrom": {"Ga107–O155": 2.03, "Ga137–O155": 2.21, "Ga137–Al213": 2.75, "Ga140–O152": 1.91, "Al143–O155": 1.88, "O152–Al279": 1.82, "O171–H286": 0.97, "Al173–O243": 2.17, "O181–Al213": 1.98, "O181–H287": 1.01, "O212–Al228": 1.98}, "broken_bonds_angstrom": {"Ga137–O152": 3.06, "O152–Al196": 5.0, "O155–Al213": 3.74, "O155–Al279": 4.67, "O171–Al231": 3.17, "Al173–O263": 2.48, "O181–Al209": 3.53, "O181–Al252": 2.75, "Al182–O239": 2.76, "O212–Al230": 2.62, "Al226–O260": 2.95}, "largest_move_of_a_host_atom_angstrom": {"within 5 Å": 2.99, "beyond": 0.59}, "localised_orbitals": [{"eV": 0.22, "spin": "both", "filling": 1.0, "share_on_the_near_atoms": 0.63, "largest_shares": {"Ga137": 0.33, "Al213": 0.14, "N123": 0.09, "N121": 0.08}}, {"eV": 4.37, "spin": "both", "filling": 0.0, "share_on_the_near_atoms": 0.4, "largest_shares": {"Ga137": 0.1, "O155": 0.06, "Ga140": 0.05, "Al196": 0.04}}], "included_correction_for_periodic_images_eV": 1.07, "near_atoms_angstrom": {"O155": [0.14, -0.06, -0.15], "Al143": [-0.31, -1.76, 0.5], "Ga137": [-1.23, 1.41, 0.8], "Ga140": [1.89, 0.68, 0.44], "Ga107": [0.1, 0.06, -2.17], "O158": [-0.34, -1.55, 2.33], "O152": [1.47, 1.18, 2.24], "N125": [-2.02, -2.26, -0.08], "N129": [0.96, -2.92, -0.26], "N121": [-2.98, 0.83, -0.05], "N123": [-0.67, 3.11, -0.18], "N126": [3.14, -0.66, -0.14], "N92": [-1.23, 1.36, -2.65], "N98": [-0.3, -1.72, -2.77], "N127": [2.28, 2.42, -0.23], "N95": [1.86, 0.59, -2.74], "Al213": [-0.05, 1.42, 3.28], "Ga136": [-3.38, -1.02, 0.56], "Ga111": [3.2, -0.67, -2.12], "H286": [3.47, -0.92, 2.84], "O171": [2.9, -0.57, 3.54], "Al279": [2.38, 2.54, 3.03], "H287": [-2.24, 1.15, 3.97], "O181": [-1.83, 2.07, 3.88], "O153": [-2.26, 4.26, 2.1], "Al196": [-3.08, 3.06, 3.07], "O163": [-4.44, 2.22, 2.27], "O234": [-3.54, 4.41, 4.2]}}, {"charge": "+2", "net_spin_moment_mu_B": 1, "atoms": [{"atom": "H286", "bonds_angstrom": {"O171": 0.966}, "iao_charge": 0.41}, {"atom": "H287", "bonds_angstrom": {"Ga140": 1.756, "Al143": 1.784}, "bond_angles_degrees": [150.7], "iao_charge": -0.19}, {"atom": "Al143", "bonds_angstrom": {"H287": 1.784, "O158": 1.807, "N129": 1.866, "N125": 1.873}, "bond_angles_degrees": [89.4, 96.0, 107.8, 112.5, 121.2, 128.6], "iao_charge": 1.13, "iao_charge_in_the_clean_stack": 1.15}, {"atom": "Ga140", "bonds_angstrom": {"H287": 1.756, "O155": 1.893, "N127": 1.926, "N126": 1.935}, "bond_angles_degrees": [90.9, 94.2, 99.0, 110.1, 128.1, 138.0], "iao_charge": 0.88, "iao_charge_in_the_clean_stack": 0.94}, {"atom": "Ga137", "bonds_angstrom": {"O152": 1.868, "N123": 1.932, "N121": 1.938}, "bond_angles_degrees": [101.4, 106.2, 119.6], "iao_charge": 0.75, "iao_charge_in_the_clean_stack": 0.92}, {"atom": "Ga107", "bonds_angstrom": {"N92": 1.92, "N95": 1.924, "N98": 1.925}, "bond_angles_degrees": [108.7, 115.0, 116.4], "iao_charge": 0.72, "iao_charge_in_the_clean_stack": 0.85}, {"atom": "O171", "bonds_angstrom": {"H286": 0.966, "Al271": 1.764, "Al228": 1.855}, "bond_angles_degrees": [104.5, 111.0, 139.0], "iao_charge": -0.77, "iao_charge_in_the_clean_stack": -0.9}, {"atom": "Al231", "bonds_angstrom": {"O201": 1.77, "O212": 1.788, "O274": 1.788, "O284": 1.792}, "bond_angles_degrees": [93.3, 95.9, 109.3, 109.8, 114.6, 131.3], "iao_charge": 1.36, "iao_charge_in_the_clean_stack": 1.33}], "distances_across_the_defect_angstrom": {"Ga137–Ga107": 3.12, "Ga140–Ga137": 3.3, "Al143–Ga140": 3.43, "Ga140–Ga107": 3.47, "Al143–Ga137": 3.5, "Al143–Ga107": 3.6}, "new_bonds_angstrom": {"Ga140–H287": 1.76, "Al143–H287": 1.78, "O171–H286": 0.97, "Al173–O243": 2.12, "Al178–O217": 2.11, "O181–Al213": 1.94, "O212–Al228": 1.93}, "broken_bonds_angstrom": {"O171–Al231": 3.27, "Al173–O263": 2.74, "O181–Al209": 3.13, "Al182–O239": 2.51, "O212–Al230": 2.89, "Al226–O260": 2.63}, "largest_move_of_a_host_atom_angstrom": {"within 5 Å": 0.96, "beyond": 0.9}, "hirshfeld_spins": {"Ga137": 0.24, "Ga107": 0.2, "N92": 0.07, "H287": 0.07}, "hyperfine_couplings_MHz": [{"atom": "Ga137", "isotope": "Ga-69", "isotropic": 1045.7, "principal_values": [984.3, 987.0, 1165.7]}, {"atom": "Ga107", "isotope": "Ga-69", "isotropic": 470.1, "principal_values": [418.1, 418.9, 573.2]}, {"atom": "H287", "isotope": "H-1", "isotropic": 131.5, "principal_values": [122.9, 126.9, 144.6]}, {"atom": "Ga140", "isotope": "Ga-69", "isotropic": 51.3, "principal_values": [42.6, 46.5, 64.6]}], "localised_orbitals": [{"eV": 1.19, "spin": "up", "filling": 1.0, "share_on_the_near_atoms": 0.62, "largest_shares": {"Ga137": 0.2, "Ga107": 0.17, "H287": 0.15, "N92": 0.08}}, {"eV": 2.75, "spin": "down", "filling": 0.0, "share_on_the_near_atoms": 0.63, "largest_shares": {"Ga137": 0.2, "Ga107": 0.18, "H287": 0.15, "N92": 0.07}}, {"eV": 3.79, "spin": "up", "filling": 0.0, "share_on_the_near_atoms": 0.41, "largest_shares": {"H287": 0.1, "Ga140": 0.08, "Al143": 0.06, "Ga137": 0.05}}, {"eV": 3.86, "spin": "up", "filling": 0.0, "share_on_the_near_atoms": 0.51, "largest_shares": {"Ga107": 0.16, "Ga137": 0.15, "H287": 0.09, "N98": 0.05}}], "included_correction_for_periodic_images_eV": 0.49}, {"charge": "+1", "net_spin_moment_mu_B": 0, "atoms": [{"atom": "H286", "bonds_angstrom": {"Ga107": 1.687, "Ga140": 1.778}, "bond_angles_degrees": [142.5], "iao_charge": -0.18}, {"atom": "H287", "bonds_angstrom": {"Ga137": 1.64, "Al143": 1.821}, "bond_angles_degrees": [162.8], "iao_charge": -0.21}, {"atom": "Al143", "bonds_angstrom": {"O158": 1.767, "H287": 1.821, "N125": 1.847, "N129": 1.904}, "bond_angles_degrees": [84.4, 95.4, 108.8, 118.6, 121.3, 125.4], "iao_charge": 1.16, "iao_charge_in_the_clean_stack": 1.15}, {"atom": "Ga140", "bonds_angstrom": {"H286": 1.778, "O155": 1.811, "N127": 1.902, "N126": 1.91}, "bond_angles_degrees": [93.5, 101.1, 103.2, 111.7, 117.4, 126.8], "iao_charge": 0.89, "iao_charge_in_the_clean_stack": 0.94}, {"atom": "Ga137", "bonds_angstrom": {"H287": 1.64, "O152": 1.85, "N121": 1.941, "N123": 1.966}, "bond_angles_degrees": [95.8, 100.5, 107.1, 109.4, 113.4, 128.3], "iao_charge": 0.87, "iao_charge_in_the_clean_stack": 0.92}, {"atom": "Ga107", "bonds_angstrom": {"H286": 1.687, "N95": 1.914, "N98": 1.928, "N92": 1.936}, "bond_angles_degrees": [90.8, 110.6, 111.4, 112.7, 114.0, 115.8], "iao_charge": 0.78, "iao_charge_in_the_clean_stack": 0.85}, {"atom": "O155", "bonds_angstrom": {"Al279": 1.798, "Ga140": 1.811}, "bond_angles_degrees": [118.2], "iao_charge": -0.85, "iao_charge_in_the_clean_stack": -0.85}, {"atom": "Al213", "bonds_angstrom": {"O152": 1.785, "O212": 1.789, "O238": 1.797, "O181": 1.819}, "bond_angles_degrees": [85.5, 107.0, 111.5, 112.7, 114.0, 122.0], "iao_charge": 1.34, "iao_charge_in_the_clean_stack": 1.33}], "distances_across_the_defect_angstrom": {"Ga140–Ga107": 3.28, "Al143–Ga137": 3.42, "Ga140–Ga137": 3.46, "Ga137–Ga107": 3.55, "Al143–Ga140": 3.6, "Al143–Ga107": 3.64}, "new_bonds_angstrom": {"Ga107–H286": 1.69, "Ga137–H287": 1.64, "Ga140–H286": 1.78, "Al143–H287": 1.82, "O181–Al213": 1.82}, "broken_bonds_angstrom": {"O155–Al213": 2.89, "O181–Al209": 2.53}, "largest_move_of_a_host_atom_angstrom": {"within 5 Å": 0.92, "beyond": 0.28}, "localised_orbitals": [{"eV": 4.37, "spin": "both", "filling": 0.0, "share_on_the_near_atoms": 0.68, "largest_shares": {"H286": 0.1, "H287": 0.08, "Al143": 0.07, "Ga137": 0.07}}, {"eV": 4.54, "spin": "both", "filling": 0.0, "share_on_the_near_atoms": 0.47, "largest_shares": {"H286": 0.08, "Ga140": 0.06, "Ga107": 0.05, "H287": 0.05}}], "included_correction_for_periodic_images_eV": 0.12}, {"charge": "0", "net_spin_moment_mu_B": 1, "atoms": [{"atom": "H286", "bonds_angstrom": {"Ga107": 1.624, "Ga140": 1.918}, "bond_angles_degrees": [138.6], "iao_charge": -0.15}, {"atom": "H287", "bonds_angstrom": {"Ga137": 1.592, "Al143": 1.88}, "bond_angles_degrees": [160.1], "iao_charge": -0.19}, {"atom": "Al143", "bonds_angstrom": {"O158": 1.787, "H287": 1.88, "N125": 1.893, "N129": 1.912}, "bond_angles_degrees": [81.6, 95.6, 105.6, 114.3, 119.6, 137.9], "iao_charge": 1.09, "iao_charge_in_the_clean_stack": 1.15}, {"atom": "Ga140", "bonds_angstrom": {"H286": 1.918, "N126": 1.985, "N127": 1.985, "O155": 1.997}, "bond_angles_degrees": [92.5, 94.7, 100.6, 106.9, 118.7, 137.7], "iao_charge": 0.68, "iao_charge_in_the_clean_stack": 0.94}, {"atom": "Ga137", "bonds_angstrom": {"H287": 1.592, "O152": 1.906, "N121": 1.927, "N123": 1.954}, "bond_angles_degrees": [93.4, 100.3, 108.1, 111.0, 115.0, 126.8], "iao_charge": 0.81, "iao_charge_in_the_clean_stack": 0.92}, {"atom": "Ga107", "bonds_angstrom": {"H286": 1.624, "N95": 1.936, "N98": 1.94, "N92": 1.953}, "bond_angles_degrees": [96.0, 105.0, 111.9, 113.3, 113.8, 115.4], "iao_charge": 0.69, "iao_charge_in_the_clean_stack": 0.85}], "distances_across_the_defect_angstrom": {"Al143–Ga140": 3.16, "Ga140–Ga107": 3.31, "Ga140–Ga137": 3.41, "Al143–Ga137": 3.42, "Al143–Ga107": 3.47, "Ga137–Ga107": 3.57}, "new_bonds_angstrom": {"Ga107–H286": 1.62, "Ga137–H287": 1.59, "Ga140–H286": 1.92, "Al143–H287": 1.88}, "largest_move_of_a_host_atom_angstrom": {"within 5 Å": 0.25, "beyond": 0.1}, "hirshfeld_spins": {"Ga140": 0.28, "N126": 0.1, "Al143": 0.09, "Ga107": 0.08}, "hyperfine_couplings_MHz": [{"atom": "Ga140", "isotope": "Ga-69", "isotropic": 2435.7, "principal_values": [2380.1, 2380.6, 2546.6]}, {"atom": "Ga107", "isotope": "Ga-69", "isotropic": 471.7, "principal_values": [442.3, 442.8, 529.8]}, {"atom": "Ga137", "isotope": "Ga-69", "isotropic": 144.6, "principal_values": [137.0, 137.4, 159.5]}, {"atom": "O155", "isotope": "O-17", "isotropic": -104.8, "principal_values": [-125.7, -94.5, -94.2]}], "localised_orbitals": [{"eV": 2.52, "spin": "up", "filling": 1.0, "share_on_the_near_atoms": 0.86, "largest_shares": {"Ga140": 0.24, "H286": 0.12, "N126": 0.1, "O155": 0.07}}, {"eV": 4.11, "spin": "down", "filling": 0.0, "share_on_the_near_atoms": 0.8, "largest_shares": {"Ga140": 0.22, "H286": 0.11, "N126": 0.08, "O155": 0.06}}, {"eV": 4.69, "spin": "up", "filling": 0.0, "share_on_the_near_atoms": 0.36, "largest_shares": {"Al143": 0.06, "H286": 0.06, "H287": 0.05, "Ga137": 0.04}}, {"eV": 5.1, "spin": "down", "filling": 0.0, "share_on_the_near_atoms": 0.37, "largest_shares": {"Al143": 0.05, "H286": 0.05, "H287": 0.04, "Ga137": 0.04}}], "included_correction_for_periodic_images_eV": 0.0}, {"charge": "−1", "net_spin_moment_mu_B": 0, "atoms": [{"atom": "H286", "bonds_angstrom": {"Ga137": 1.601, "Al143": 1.84}, "bond_angles_degrees": [161.1], "iao_charge": -0.2}, {"atom": "H287", "bonds_angstrom": {"Ga140": 1.715, "Al143": 1.747}, "bond_angles_degrees": [124.2], "iao_charge": -0.23}, {"atom": "Al143", "bonds_angstrom": {"H287": 1.747, "O158": 1.81, "H286": 1.84, "N125": 1.921, "N129": 1.942}, "iao_charge": 1.06, "iao_charge_in_the_clean_stack": 1.15}, {"atom": "Ga140", "bonds_angstrom": {"H287": 1.715, "N127": 2.013, "N126": 2.017, "O155": 2.152, "Ga107": 2.646}, "iao_charge": 0.62, "iao_charge_in_the_clean_stack": 0.94}, {"atom": "Ga137", "bonds_angstrom": {"H286": 1.601, "O152": 1.922, "N121": 1.935, "N123": 1.964}, "bond_angles_degrees": [89.5, 96.5, 106.2, 108.6, 114.0, 137.8], "iao_charge": 0.8, "iao_charge_in_the_clean_stack": 0.92}, {"atom": "Ga107", "bonds_angstrom": {"N95": 1.989, "N98": 2.026, "N92": 2.037, "Ga140": 2.646}, "bond_angles_degrees": [82.1, 103.4, 104.6, 107.9, 125.3, 126.5], "iao_charge": 0.46, "iao_charge_in_the_clean_stack": 0.85}], "distances_across_the_defect_angstrom": {"Ga140–Ga107": 2.65, "Al143–Ga140": 3.06, "Ga140–Ga137": 3.19, "Ga137–Ga107": 3.29, "Al143–Ga107": 3.33, "Al143–Ga137": 3.39}, "new_bonds_angstrom": {"Ga107–Ga140": 2.65, "Ga137–H286": 1.6, "Ga140–H287": 1.71, "Al143–H286": 1.84, "Al143–H287": 1.75}, "largest_move_of_a_host_atom_angstrom": {"within 5 Å": 0.37, "beyond": 0.08}, "localised_orbitals": [{"eV": 0.35, "spin": "both", "filling": 1.0, "share_on_the_near_atoms": 0.52, "largest_shares": {"N126": 0.16, "H287": 0.11, "N135": 0.05, "H286": 0.05}}, {"eV": 1.66, "spin": "both", "filling": 1.0, "share_on_the_near_atoms": 0.7, "largest_shares": {"Ga107": 0.25, "Ga140": 0.15, "N95": 0.08, "H286": 0.07}}], "included_correction_for_periodic_images_eV": 0.12}, {"charge": "−2", "net_spin_moment_mu_B": 1, "atoms": [{"atom": "H286", "bonds_angstrom": {"Ga137": 1.654, "Al143": 1.718}, "bond_angles_degrees": [151.7], "iao_charge": -0.2}, {"atom": "H287", "bonds_angstrom": {"Ga140": 1.693, "Al143": 1.78}, "bond_angles_degrees": [122.4], "iao_charge": -0.22}, {"atom": "Al143", "bonds_angstrom": {"H286": 1.718, "H287": 1.78, "O158": 1.864, "N125": 1.939, "N129": 1.963}, "iao_charge": 0.97, "iao_charge_in_the_clean_stack": 1.15}, {"atom": "Ga140", "bonds_angstrom": {"H287": 1.693, "N127": 2.033, "N126": 2.106, "O155": 2.186, "Ga107": 2.684, "Ga137": 2.852}, "iao_charge": 0.55, "iao_charge_in_the_clean_stack": 0.94}, {"atom": "Ga137", "bonds_angstrom": {"H286": 1.654, "O152": 1.994, "N123": 2.011, "N121": 2.023, "Ga140": 2.852}, "iao_charge": 0.66, "iao_charge_in_the_clean_stack": 0.92}, {"atom": "Ga107", "bonds_angstrom": {"N95": 2.025, "N98": 2.047, "N92": 2.063, "Ga140": 2.684}, "bond_angles_degrees": [82.4, 103.7, 103.8, 104.4, 121.6, 130.9], "iao_charge": 0.42, "iao_charge_in_the_clean_stack": 0.85}], "distances_across_the_defect_angstrom": {"Ga140–Ga107": 2.68, "Ga140–Ga137": 2.85, "Al143–Ga140": 3.04, "Ga137–Ga107": 3.11, "Al143–Ga107": 3.2, "Al143–Ga137": 3.27}, "new_bonds_angstrom": {"Ga107–Ga140": 2.68, "Ga137–H286": 1.65, "Ga140–H287": 1.69, "Al143–H286": 1.72, "Al143–H287": 1.78, "Al214–O238": 2.22}, "largest_move_of_a_host_atom_angstrom": {"within 5 Å": 0.39, "beyond": 0.21}, "hirshfeld_spins": {"Ga137": 0.17, "Ga140": 0.12, "Ga107": 0.11, "Al143": 0.11}, "hyperfine_couplings_MHz": [{"atom": "Ga137", "isotope": "Ga-69", "isotropic": 1492.9, "principal_values": [1456.0, 1458.3, 1564.5]}, {"atom": "Ga140", "isotope": "Ga-69", "isotropic": 903.4, "principal_values": [871.0, 884.7, 954.5]}, {"atom": "Ga107", "isotope": "Ga-69", "isotropic": 748.9, "principal_values": [717.6, 733.6, 795.4]}, {"atom": "Al143", "isotope": "Al-27", "isotropic": 234.6, "principal_values": [223.2, 224.3, 256.2]}], "localised_orbitals": [{"eV": 0.85, "spin": "down", "filling": 1.0, "share_on_the_near_atoms": 0.66, "largest_shares": {"N126": 0.19, "H287": 0.14, "H286": 0.08, "N121": 0.04}}, {"eV": 1.89, "spin": "up", "filling": 1.0, "share_on_the_near_atoms": 0.71, "largest_shares": {"Ga107": 0.22, "Ga140": 0.13, "H286": 0.09, "N95": 0.07}}, {"eV": 2.09, "spin": "down", "filling": 1.0, "share_on_the_near_atoms": 0.71, "largest_shares": {"Ga107": 0.24, "Ga140": 0.14, "H286": 0.08, "N95": 0.07}}, {"eV": 4.01, "spin": "up", "filling": 1.0, "share_on_the_near_atoms": 0.69, "largest_shares": {"Ga137": 0.14, "Ga107": 0.12, "Ga140": 0.11, "Al143": 0.08}}, {"eV": 5.21, "spin": "down", "filling": 0.0, "share_on_the_near_atoms": 0.44, "largest_shares": {"Ga137": 0.09, "Ga107": 0.08, "Ga140": 0.07, "Al143": 0.05}}], "included_correction_for_periodic_images_eV": 0.46}, {"charge": "−3", "net_spin_moment_mu_B": 0, "atoms": [{"atom": "H286", "bonds_angstrom": {"Al143": 1.674, "Ga107": 1.856}, "bond_angles_degrees": [128.2], "iao_charge": -0.18}, {"atom": "H287", "bonds_angstrom": {"Ga140": 1.694, "Al143": 1.752}, "bond_angles_degrees": [120.3], "iao_charge": -0.21}, {"atom": "Al143", "bonds_angstrom": {"H286": 1.674, "H287": 1.752, "O158": 1.874, "N125": 1.943, "N129": 1.977}, "iao_charge": 0.96, "iao_charge_in_the_clean_stack": 1.15}, {"atom": "Ga140", "bonds_angstrom": {"H287": 1.694, "N127": 2.059, "N126": 2.282, "Ga107": 2.525, "Ga137": 2.603}, "iao_charge": 0.41, "iao_charge_in_the_clean_stack": 0.94}, {"atom": "Ga137", "bonds_angstrom": {"O152": 2.07, "N121": 2.109, "N123": 2.147, "Ga140": 2.603}, "bond_angles_degrees": [89.0, 98.8, 100.5, 103.2, 114.6, 141.7], "iao_charge": 0.4, "iao_charge_in_the_clean_stack": 0.92}, {"atom": "Ga107", "bonds_angstrom": {"H286": 1.856, "N95": 2.059, "N98": 2.064, "N92": 2.072, "Ga140": 2.525}, "iao_charge": 0.46, "iao_charge_in_the_clean_stack": 0.85}, {"atom": "O155", "bonds_angstrom": {"Al279": 1.735, "Al213": 1.757}, "bond_angles_degrees": [103.7], "iao_charge": -0.92, "iao_charge_in_the_clean_stack": -0.85}, {"atom": "O238", "bonds_angstrom": {"Al283": 1.764, "Al213": 1.9, "Al214": 2.129}, "bond_angles_degrees": [114.5, 121.8, 122.8], "iao_charge": -0.87, "iao_charge_in_the_clean_stack": -0.88}], "distances_across_the_defect_angstrom": {"Ga140–Ga107": 2.53, "Ga140–Ga137": 2.6, "Al143–Ga140": 2.99, "Al143–Ga137": 3.09, "Ga137–Ga107": 3.13, "Al143–Ga107": 3.18}, "new_bonds_angstrom": {"Ga107–Ga140": 2.53, "Ga107–H286": 1.86, "Ga137–Ga140": 2.6, "Ga140–H287": 1.69, "Al143–H286": 1.67, "Al143–H287": 1.75, "Al214–O238": 2.13}, "broken_bonds_angstrom": {"Ga140–O155": 2.34, "O238–Al279": 2.32}, "largest_move_of_a_host_atom_angstrom": {"within 5 Å": 0.44, "beyond": 0.46}, "localised_orbitals": [{"eV": 1.4, "spin": "both", "filling": 1.0, "share_on_the_near_atoms": 0.68, "largest_shares": {"N126": 0.26, "H287": 0.13, "H286": 0.05, "N135": 0.04}}, {"eV": 3.04, "spin": "both", "filling": 1.0, "share_on_the_near_atoms": 0.75, "largest_shares": {"Ga140": 0.18, "H286": 0.14, "Ga137": 0.1, "N127": 0.08}}, {"eV": 3.8, "spin": "both", "filling": 1.0, "share_on_the_near_atoms": 0.78, "largest_shares": {"Ga137": 0.22, "Ga107": 0.13, "Ga140": 0.08, "H286": 0.07}}], "included_correction_for_periodic_images_eV": 1.05}], "hydrogen's_vibrations_in_r²SCAN": {"charge": "+3", "stretches_with_only_that_bond's_atoms_moving_per_cm": [{"bond": "O181–H287", "length_angstrom": 1.018, "with_H": {"harmonic": 2661, "anharmonic_fundamental": 2159}, "with_D": {"harmonic": 1937, "anharmonic_fundamental": 1671}}], "harmonic_modes_of_its_H_with_all_other_atoms_held_per_cm": [446, 1021, 1058, 1295, 2576, 3502], "their_zero_point_energy_eV": {"H": 0.614, "D": 0.434}}, "higher_forms_with_the_passivant": {"charge +5": {"HSE06": [{"eV_higher": 0.33, "net_spin_moment_mu_B": 0, "new_bonds_angstrom": {"Ga107–O155": 2.06, "Ga137–O155": 2.03, "Al143–O155": 1.91, "O151–H287": 0.97, "O152–H286": 1.07, "O158–H286": 1.39, "O171–Al279": 2.09, "Al173–O243": 1.97, "Al178–O217": 2.02, "O181–Al213": 1.75, "O221–Al231": 2.14, "Al231–O263": 1.84}, "broken_bonds_angstrom": {"O152–Al196": 3.53, "O155–Al213": 4.53, "O155–Al279": 4.7, "O158–Al230": 2.92, "O171–Al231": 3.88, "Al173–O263": 3.14, "O181–Al209": 3.16, "Al182–O239": 2.79, "Al188–O221": 2.51, "Al226–O260": 2.88, "Al231–O284": 3.08}}], "r²SCAN": [{"eV_higher": 0.31, "net_spin_moment_mu_B": 0, "new_bonds_angstrom": {"Ga107–O155": 2.06, "Ga137–O155": 2.04, "Al143–O155": 1.91, "O151–H287": 0.97, "O152–H286": 1.09, "O158–H286": 1.38, "O171–Al279": 2.09, "Al173–O243": 1.98, "Al178–O217": 2.02, "O181–Al213": 1.75, "O221–Al231": 2.15, "Al231–O263": 1.84}, "broken_bonds_angstrom": {"O152–Al196": 3.52, "O155–Al213": 4.52, "O155–Al279": 4.69, "O158–Al230": 2.87, "O171–Al231": 3.87, "Al173–O263": 3.14, "O181–Al209": 3.15, "Al182–O239": 2.8, "Al188–O221": 2.52, "Al226–O260": 2.87, "Al231–O284": 3.07}}, {"eV_higher": 0.43, "net_spin_moment_mu_B": 0, "new_bonds_angstrom": {"Ga107–O155": 2.15, "Ga137–O155": 2.05, "Ga137–O181": 2.01, "Ga140–O152": 1.93, "Al143–O155": 1.87, "O151–H287": 0.97, "O152–Al279": 1.86, "O158–H286": 0.99, "Al173–O243": 2.23, "O181–Al213": 1.79}, "broken_bonds_angstrom": {"Ga137–O152": 3.15, "O151–Al275": 2.38, "O152–Al196": 4.68, "O155–Al213": 3.71, "O155–Al279": 4.58, "O158–Al230": 3.08, "Al173–O263": 2.82, "O181–Al209": 4.69, "O181–Al252": 4.22, "Al182–O239": 2.95, "O212–Al231": 2.66, "Al226–O260": 2.91}}, {"eV_higher": 0.69, "net_spin_moment_mu_B": 0, "new_bonds_angstrom": {"Ga107–O155": 2.11, "Ga137–O155": 2.1, "Al143–O155": 1.85, "O151–H286": 0.97, "O158–H287": 0.98, "O171–Al279": 2.14, "Al173–O243": 1.98, "Al178–O217": 2.02, "O181–Al213": 1.78, "O221–Al231": 2.19, "Al231–O263": 1.84}, "broken_bonds_angstrom": {"O152–Al196": 3.5, "O155–Al213": 4.4, "O155–Al279": 4.68, "O158–Al230": 2.79, "O171–Al231": 3.84, "Al173–O263": 3.14, "O181–Al209": 3.17, "Al182–O239": 2.79, "Al188–O221": 2.5, "Al226–O260": 2.88, "Al231–O284": 3.08}}, {"eV_higher": 0.9, "net_spin_moment_mu_B": 0, "new_bonds_angstrom": {"N61–Al106": 2.28, "Ga107–O155": 2.04, "N121–H287": 1.03, "Ga137–O155": 2.05, "Al143–O155": 1.92, "O158–H286": 1.05, "O171–Al279": 2.11, "Al173–O243": 2.0, "Al178–O217": 2.03, "O180–Al199": 2.08, "O181–Al213": 1.76, "Al209–O260": 2.23, "O221–Al231": 2.28, "Al231–O263": 1.83}, "broken_bonds_angstrom": {"Al106–N121": 3.57, "O152–Al196": 3.71, "O155–Al213": 4.49, "O155–Al279": 4.7, "O158–Al230": 2.91, "O171–Al231": 3.82, "Al173–O263": 3.12, "O181–Al209": 3.24, "Al182–O239": 2.8, "Al188–O221": 2.44, "Al226–O260": 2.95, "Al231–O284": 3.18}}, {"eV_higher": 0.94, "net_spin_moment_mu_B": 0, "new_bonds_angstrom": {"Ga107–O155": 2.17, "Ga137–O155": 2.04, "Al143–O155": 1.87, "O152–H286": 0.98, "O158–H287": 0.98, "O171–Al279": 2.17, "Al173–O243": 1.99, "Al178–O217": 2.04, "O181–Al213": 1.74, "O221–Al231": 2.18, "Al231–O263": 1.83}, "broken_bonds_angstrom": {"O152–Al196": 3.51, "O155–Al213": 4.51, "O155–Al279": 4.68, "O158–Al230": 2.93, "O171–Al231": 3.87, "Al173–O263": 3.13, "O181–Al209": 3.16, "Al182–O239": 2.81, "Al188–O221": 2.52, "Al226–O260": 2.91, "Al231–O284": 3.14}}, {"eV_higher": 1.11, "net_spin_moment_mu_B": 0, "new_bonds_angstrom": {"Ga107–O155": 2.3, "Ga137–O155": 2.0, "Al143–O155": 1.92, "O151–H287": 0.97, "O152–H286": 0.97, "O181–Al213": 1.75, "O201–Al213": 1.84, "O265–Al283": 1.93}, "broken_bonds_angstrom": {"O152–Al213": 2.56, "O155–Al213": 4.96, "O155–Al279": 5.09, "O181–Al209": 2.72, "Al202–O265": 3.17, "Al226–O260": 2.58}}, {"eV_higher": 1.19, "net_spin_moment_mu_B": 0, "new_bonds_angstrom": {"N69–Al114": 2.09, "Ga107–O155": 2.17, "N129–H287": 1.02, "Ga137–O155": 1.93, "Ga140–O152": 1.94, "Al143–O155": 1.92, "O152–Al279": 1.89, "O181–Al213": 1.84, "O181–H286": 1.06, "Al209–O260": 2.11}, "broken_bonds_angstrom": {"Al114–N129": 3.04, "Ga137–O152": 3.32, "O152–Al196": 4.75, "O155–Al213": 3.91, "O155–Al279": 4.64, "Al173–O263": 2.47, "O181–Al209": 4.19, "O181–Al252": 3.37, "Al182–O239": 2.98, "Al226–O260": 3.04}}, {"eV_higher": 1.39, "net_spin_moment_mu_B": 0, "new_bonds_angstrom": {"Ga107–O155": 2.11, "Ga137–O155": 2.01, "Al143–O155": 1.9, "O152–H287": 0.97, "O158–H286": 0.99, "Al178–O217": 2.1, "O181–Al213": 1.76, "O201–Al213": 1.96, "O265–Al283": 1.92}, "broken_bonds_angstrom": {"O152–Al196": 3.09, "O155–Al213": 4.87, "O155–Al279": 5.11, "O158–Al230": 2.97, "O181–Al209": 3.13, "Al182–O239": 2.69, "Al202–O265": 3.24, "Al226–O260": 2.76}}, {"eV_higher": 1.62, "net_spin_moment_mu_B": 0, "new_bonds_angstrom": {"Ga137–O155": 2.04, "Ga137–O181": 2.0, "Ga140–O152": 1.93, "Al143–O155": 1.88, "O152–Al279": 1.9, "O155–H286": 0.98, "O158–H287": 0.99, "O181–Al213": 1.79, "Al209–O260": 2.28, "O212–Al228": 2.01}, "broken_bonds_angstrom": {"Ga137–O152": 3.25, "Ga140–O155": 2.59, "O152–Al196": 4.77, "O155–Al213": 3.21, "O155–Al279": 4.44, "O158–Al230": 2.51, "O181–Al209": 4.66, "O181–Al252": 4.07, "Al182–O239": 2.92, "O212–Al231": 2.87, "Al226–O260": 3.0}}, {"eV_higher": 1.8, "net_spin_moment_mu_B": 0, "new_bonds_angstrom": {"N69–Al114": 2.07, "N129–H287": 1.02, "Ga137–O155": 2.05, "Al143–O155": 1.89, "O151–H286": 0.97, "O181–Al213": 1.77}, "broken_bonds_angstrom": {"Al114–N129": 3.04, "O155–Al213": 4.41, "O155–Al279": 4.93, "O181–Al209": 2.63}}, {"eV_higher": 2.03, "net_spin_moment_mu_B": 0, "new_bonds_angstrom": {"N61–Al106": 2.25, "Ga107–O155": 2.08, "N121–H286": 1.03, "N125–H287": 1.09, "Ga136–H287": 1.92, "Ga137–O155": 2.04, "Al143–O155": 1.9, "O171–Al279": 2.07, "Al173–O243": 2.0, "Al178–O217": 2.07, "O180–Al199": 2.03, "O181–Al213": 1.78, "Al209–O260": 2.22, "Al231–O263": 1.82}, "broken_bonds_angstrom": {"Al106–N121": 3.62, "O152–Al196": 3.77, "O155–Al213": 4.36, "O155–Al279": 4.62, "O171–Al231": 3.73, "Al173–O263": 3.12, "O181–Al209": 3.28, "Al182–O239": 2.75, "Al226–O260": 2.97, "Al231–O284": 3.04}}, {"eV_higher": 2.56, "net_spin_moment_mu_B": 0, "new_bonds_angstrom": {"N62–Ga107": 2.26, "Ga137–O155": 2.27, "Al143–O155": 1.93, "O155–H286": 0.98, "O158–H287": 1.04, "O171–Al279": 2.08, "Al173–O243": 2.01, "Al178–O217": 2.05, "O180–Al199": 2.15, "O181–Al213": 1.76, "O221–Al231": 2.27, "Al231–O263": 1.83}, "broken_bonds_angstrom": {"O152–Al196": 3.48, "O155–Al213": 4.44, "O155–Al279": 4.66, "O158–Al230": 2.9, "O171–Al231": 3.84, "Al173–O263": 3.1, "O181–Al209": 3.12, "Al182–O239": 2.79, "Al188–O221": 2.44, "Al226–O260": 2.86, "Al231–O284": 3.17}}, {"eV_higher": 3.0, "net_spin_moment_mu_B": 0, "new_bonds_angstrom": {"N62–Ga107": 2.3, "Ga137–O155": 2.09, "Al143–O155": 2.02, "O152–H286": 0.99, "O155–H287": 0.98, "O171–Al279": 2.02, "Al173–O243": 2.0, "Al178–O217": 2.1, "O180–Al199": 2.11, "O181–Al213": 1.75, "O221–Al231": 2.25, "Al231–O263": 1.83}, "broken_bonds_angstrom": {"O152–Al196": 3.31, "O155–Al213": 4.33, "O155–Al279": 4.54, "O171–Al231": 3.81, "Al173–O263": 3.09, "O181–Al209": 3.15, "Al182–O239": 2.72, "Al188–O221": 2.42, "Al226–O260": 2.89, "Al231–O284": 3.01}}]}, "charge +4": {"HSE06": [{"eV_higher": 0.27, "net_spin_moment_mu_B": 1, "new_bonds_angstrom": {"Ga107–O155": 1.99, "Ga137–O155": 1.97, "Al143–O155": 1.87, "O151–H287": 0.97, "O152–H286": 1.05, "O171–Al279": 2.11, "Al173–O243": 1.97, "Al178–O217": 2.02, "O181–Al213": 1.76, "O221–Al231": 2.15, "Al231–O263": 1.84}, "broken_bonds_angstrom": {"O152–Al196": 3.4, "O155–Al213": 4.52, "O155–Al279": 4.66, "O158–Al230": 2.78, "O171–Al231": 3.79, "Al173–O263": 3.12, "O181–Al209": 3.09, "Al182–O239": 2.78, "Al188–O221": 2.5, "Al226–O260": 2.82, "Al231–O284": 3.15}}], "r²SCAN": [{"eV_higher": 0.27, "net_spin_moment_mu_B": 1, "new_bonds_angstrom": {"Ga107–O155": 1.99, "Ga137–O155": 1.97, "Al143–O155": 1.87, "O151–H287": 0.97, "O152–H286": 1.06, "O171–Al279": 2.11, "Al173–O243": 1.98, "Al178–O217": 2.03, "O181–Al213": 1.76, "O221–Al231": 2.16, "Al231–O263": 1.84}, "broken_bonds_angstrom": {"O152–Al196": 3.39, "O155–Al213": 4.52, "O155–Al279": 4.66, "O158–Al230": 2.71, "O171–Al231": 3.77, "Al173–O263": 3.12, "O181–Al209": 3.09, "Al182–O239": 2.78, "Al188–O221": 2.5, "Al226–O260": 2.82, "Al231–O284": 3.14}}]}, "charge +3": {"HSE06": [{"eV_higher": 0.25, "net_spin_moment_mu_B": 0, "new_bonds_angstrom": {"Ga137–H287": 1.82, "O171–H286": 0.97, "Al173–O243": 2.12, "Al178–O217": 2.16, "O181–Al213": 1.89, "O212–Al228": 1.94}, "broken_bonds_angstrom": {"O171–Al231": 3.26, "Al173–O263": 2.72, "O181–Al209": 3.04, "Al182–O239": 2.48, "O212–Al230": 2.84, "Al226–O260": 2.62}}], "r²SCAN": [{"eV_higher": 0.09, "net_spin_moment_mu_B": 0, "new_bonds_angstrom": {"Ga137–H287": 1.81, "O171–H286": 0.97, "Al173–O243": 2.12, "Al178–O217": 2.17, "O181–Al213": 1.9, "O212–Al228": 1.94}, "broken_bonds_angstrom": {"O171–Al231": 3.28, "Al173–O263": 2.73, "O181–Al209": 3.04, "Al182–O239": 2.49, "O212–Al230": 2.83, "Al226–O260": 2.62}}, {"eV_higher": 0.49, "net_spin_moment_mu_B": 0, "new_bonds_angstrom": {"Ga137–H287": 1.82, "O162–H286": 1.05, "Al173–O243": 2.01, "Al178–O217": 2.17, "O181–Al213": 1.87, "O212–Al228": 1.82, "Al231–O263": 2.15}, "broken_bonds_angstrom": {"O162–Al228": 2.54, "O171–Al231": 3.64, "Al173–O263": 3.0, "O181–Al209": 2.97, "Al182–O239": 2.58, "O212–Al230": 2.73, "Al226–O260": 2.65}}, {"eV_higher": 0.63, "net_spin_moment_mu_B": 0, "new_bonds_angstrom": {"Ga107–H287": 1.57, "Ga137–O181": 2.1, "Ga140–O152": 2.08, "Ga140–H287": 1.74, "Al143–O152": 1.79, "O171–H286": 0.97, "Al173–O243": 2.12, "Al178–O217": 2.28, "O181–Al213": 1.8, "O212–Al228": 1.99}, "broken_bonds_angstrom": {"O152–Al196": 4.55, "O152–Al213": 3.0, "O171–Al231": 3.18, "Al173–O263": 2.47, "O181–Al209": 4.57, "O181–Al252": 3.84, "Al182–O239": 2.89, "O212–Al230": 2.7, "Al226–O260": 2.99}}, {"eV_higher": 0.68, "net_spin_moment_mu_B": 0, "new_bonds_angstrom": {"Ga107–O155": 1.95, "Ga137–O155": 1.92, "Ga140–Al279": 2.7, "Al143–O155": 1.84, "O151–H287": 0.97, "O152–H286": 1.04, "O171–Al279": 2.25, "Al173–O243": 1.99, "Al178–O217": 2.04, "O181–Al213": 1.76, "O221–Al231": 2.21, "Al231–O263": 1.84}, "broken_bonds_angstrom": {"Ga140–O155": 2.47, "O152–Al196": 3.26, "O155–Al213": 4.49, "O155–Al279": 4.58, "O158–Al230": 2.55, "O171–Al231": 3.57, "Al173–O263": 3.09, "O181–Al209": 3.04, "Al182–O239": 2.78, "Al188–O221": 2.46, "Al226–O260": 2.77, "Al231–O284": 3.29}}, {"eV_higher": 1.02, "net_spin_moment_mu_B": 0, "new_bonds_angstrom": {"Ga107–O155": 1.99, "Ga137–O155": 1.91, "Ga140–Al279": 2.77, "Al143–O155": 1.84, "O152–H287": 0.98, "O158–H286": 0.98, "Al178–O217": 2.07, "O181–Al213": 1.75}, "broken_bonds_angstrom": {"Ga140–O155": 2.48, "O152–Al196": 3.01, "O155–Al213": 4.53, "O155–Al279": 4.67, "O158–Al230": 2.81, "O181–Al209": 3.05, "Al182–O239": 2.77, "Al226–O260": 2.7}}, {"eV_higher": 1.28, "net_spin_moment_mu_B": 0, "new_bonds_angstrom": {"Ga107–O155": 2.05, "N129–H286": 1.03, "Ga137–O155": 1.97, "Ga140–Al279": 2.79, "Al143–O155": 1.81, "O151–H287": 0.97, "O181–Al213": 1.78}, "broken_bonds_angstrom": {"Ga140–O155": 2.42, "O155–Al213": 4.39, "O155–Al279": 4.64, "O181–Al209": 2.66, "Al182–O239": 2.31}}, {"eV_higher": 1.32, "net_spin_moment_mu_B": 0, "new_bonds_angstrom": {"Al143–H287": 1.87, "O158–H286": 0.99, "O212–Al228": 1.94}, "broken_bonds_angstrom": {"O158–Al230": 2.39, "O212–Al231": 2.77}}, {"eV_higher": 1.57, "net_spin_moment_mu_B": 0, "new_bonds_angstrom": {"Ga107–O155": 2.09, "Ga137–O155": 2.12, "Ga140–Al279": 2.63, "Al143–O155": 1.91, "O155–H286": 0.97, "O158–H287": 1.06, "Al178–O217": 2.11, "O181–Al213": 1.76}, "broken_bonds_angstrom": {"Ga140–O155": 3.0, "O152–Al196": 3.27, "O155–Al213": 4.51, "O155–Al279": 4.88, "O158–Al230": 2.76, "O181–Al209": 3.08, "Al182–O239": 2.78, "Al226–O260": 2.69}}, {"eV_higher": 1.67, "net_spin_moment_mu_B": 0, "new_bonds_angstrom": {"Ga107–O155": 2.04, "N129–H287": 1.03, "Ga137–O155": 1.92, "Ga140–Al279": 2.78, "Al143–O155": 1.83, "O152–H286": 0.98, "Al178–O217": 2.22, "O181–Al213": 1.76}, "broken_bonds_angstrom": {"Ga140–O155": 2.43, "O152–Al196": 2.74, "O155–Al213": 4.43, "O155–Al279": 4.65, "O181–Al209": 2.95, "Al182–O239": 2.6, "Al226–O260": 2.66}}, {"eV_higher": 1.91, "net_spin_moment_mu_B": 0, "new_bonds_angstrom": {"Ga107–H286": 1.9, "Al143–H286": 1.87, "O158–H287": 0.97}, "broken_bonds_angstrom": {"O158–Al230": 3.0, "O212–Al231": 2.74}}, {"eV_higher": 2.38, "net_spin_moment_mu_B": 0, "new_bonds_angstrom": {"N95–H286": 1.03, "Ga137–H287": 1.75}, "broken_bonds_angstrom": {"Ga80–N95": 2.61}}]}, "charge +2": {"HSE06": [{"eV_higher": 0.16, "net_spin_moment_mu_B": 1, "new_bonds_angstrom": {"Ga107–H287": 1.89, "Ga137–H287": 1.76, "O171–H286": 0.97, "Al173–O243": 2.12, "Al178–O217": 2.13, "O181–Al213": 1.94, "O212–Al228": 1.95}, "broken_bonds_angstrom": {"O171–Al231": 3.29, "Al173–O263": 2.73, "O181–Al209": 3.1, "Al182–O239": 2.51, "O212–Al230": 2.87, "Al226–O260": 2.62}}], "r²SCAN": [{"eV_higher": 0.05, "net_spin_moment_mu_B": 1, "new_bonds_angstrom": {"Ga137–H287": 1.71, "Al143–H287": 1.8, "O171–H286": 0.97, "Al173–O243": 2.14, "Al178–O217": 2.15, "O181–Al213": 1.93, "O212–Al228": 1.95}, "broken_bonds_angstrom": {"O171–Al231": 3.24, "Al173–O263": 2.65, "O181–Al209": 3.02, "Al182–O239": 2.48, "O212–Al230": 2.83, "Al226–O260": 2.59}}, {"eV_higher": 0.13, "net_spin_moment_mu_B": 1, "new_bonds_angstrom": {"Ga137–H287": 1.67, "Al143–H287": 1.93, "O155–H286": 1.0, "O181–Al213": 1.8}, "broken_bonds_angstrom": {"O155–Al213": 3.01, "O181–Al209": 2.47}}, {"eV_higher": 0.16, "net_spin_moment_mu_B": 1, "new_bonds_angstrom": {"Ga107–H287": 1.87, "Ga137–H287": 1.77, "O171–H286": 0.97, "Al173–O243": 2.13, "Al178–O217": 2.14, "O181–Al213": 1.94, "O212–Al228": 1.95}, "broken_bonds_angstrom": {"O171–Al231": 3.3, "Al173–O263": 2.73, "O181–Al209": 3.09, "Al182–O239": 2.52, "O212–Al230": 2.85, "Al226–O260": 2.62}}, {"eV_higher": 0.29, "net_spin_moment_mu_B": 1, "new_bonds_angstrom": {"Ga107–H287": 1.84, "Ga140–H287": 1.76, "O155–H286": 1.0, "O181–Al213": 1.8}, "broken_bonds_angstrom": {"O155–Al213": 3.04, "O181–Al209": 2.41}}]}, "charge +1": {"HSE06": [{"eV_higher": 0.07, "net_spin_moment_mu_B": 0, "new_bonds_angstrom": {"Ga107–H286": 1.73, "Ga137–H287": 1.65, "Ga140–H286": 1.73, "Al143–H287": 1.87}}], "r²SCAN": [{"eV_higher": 0.09, "net_spin_moment_mu_B": 0, "new_bonds_angstrom": {"Ga107–H286": 1.72, "Ga137–H287": 1.64, "Ga140–H286": 1.72, "Al143–H287": 1.86}}, {"eV_higher": 0.23, "net_spin_moment_mu_B": 0, "new_bonds_angstrom": {"Ga107–H286": 1.68, "Ga137–H287": 1.64, "Ga140–H287": 1.78, "Al143–H286": 1.77}}, {"eV_higher": 0.41, "net_spin_moment_mu_B": 0, "new_bonds_angstrom": {"Ga107–Ga137": 2.71, "Ga140–H287": 1.67, "Al143–H287": 1.73, "O171–H286": 0.97, "Al173–O243": 2.15, "Al178–O217": 2.08, "O181–Al213": 1.96, "O212–Al228": 1.95}, "broken_bonds_angstrom": {"O171–Al231": 3.27, "Al173–O263": 2.72, "O181–Al209": 3.2, "Al182–O239": 2.55, "Al196–O234": 2.6, "O212–Al230": 2.92, "Al226–O260": 2.62}}, {"eV_higher": 0.44, "net_spin_moment_mu_B": 0, "new_bonds_angstrom": {"Ga107–H286": 1.81, "Ga137–H286": 1.72, "Ga140–H287": 1.66, "Al143–H287": 1.76}}, {"eV_higher": 0.69, "net_spin_moment_mu_B": 0, "new_bonds_angstrom": {"Ga107–Ga140": 2.68, "Ga137–H287": 1.67, "Al143–H287": 1.68, "O171–H286": 0.97, "Al173–O243": 2.16, "Al178–O217": 2.12, "O181–Al213": 1.99, "O212–Al228": 1.96}, "broken_bonds_angstrom": {"O171–Al231": 3.24, "Al173–O263": 2.61, "O181–Al209": 3.02, "Al182–O239": 2.47, "O212–Al230": 2.83, "Al226–O260": 2.57}}, {"eV_higher": 1.0, "net_spin_moment_mu_B": 0, "new_bonds_angstrom": {"Ga137–H286": 1.82, "Ga140–H286": 1.89, "Al143–H287": 1.6}}, {"eV_higher": 1.16, "net_spin_moment_mu_B": 0, "new_bonds_angstrom": {"Ga107–H287": 1.68, "Ga137–Al143": 2.85, "Ga140–H287": 1.69, "O155–H286": 1.0, "O181–Al213": 1.82}, "broken_bonds_angstrom": {"O155–Al213": 3.07, "O181–Al209": 2.33}}, {"eV_higher": 2.44, "net_spin_moment_mu_B": 0, "new_bonds_angstrom": {"Ga107–Ga140": 2.62, "N129–H287": 1.02, "Ga137–Al143": 2.51, "Al143–O151": 1.83, "O152–H286": 0.99}, "broken_bonds_angstrom": {"N129–Al143": 3.35, "Ga137–O152": 2.32, "O151–Al275": 2.96}}, {"eV_higher": 2.72, "net_spin_moment_mu_B": 0, "new_bonds_angstrom": {"Ga107–Ga140": 2.47, "O155–H286": 0.99, "O158–H287": 1.01, "O181–Al213": 1.9, "Al214–O238": 2.01}, "broken_bonds_angstrom": {"Ga140–O155": 3.11, "O158–Al230": 2.66, "O181–Al209": 2.53}}, {"eV_higher": 3.17, "net_spin_moment_mu_B": 0, "new_bonds_angstrom": {"Ga107–Al143": 2.81, "O152–H287": 1.0, "O158–H286": 1.04}, "broken_bonds_angstrom": {"Ga137–O152": 2.4, "O158–Al230": 2.86, "O212–Al231": 2.54}}]}, "charge 0": {"HSE06": [{"eV_higher": 0.13, "net_spin_moment_mu_B": 1, "new_bonds_angstrom": {"Ga107–H286": 1.61, "Ga140–H287": 1.61, "Al143–H287": 1.74}}], "r²SCAN": [{"eV_higher": 0.15, "net_spin_moment_mu_B": 1, "new_bonds_angstrom": {"Ga107–H286": 1.61, "Ga140–H287": 1.6, "Al143–H287": 1.74}}, {"eV_higher": 0.43, "net_spin_moment_mu_B": 1, "new_bonds_angstrom": {"Ga107–Ga140": 2.64, "Ga137–H287": 1.57, "Al143–H287": 1.82, "O155–H286": 0.98, "O181–Al213": 1.91, "Al214–O238": 2.01}, "broken_bonds_angstrom": {"Ga140–O155": 2.88, "O181–Al209": 2.52}}, {"eV_higher": 0.57, "net_spin_moment_mu_B": 1, "new_bonds_angstrom": {"Ga137–H286": 1.61, "Al143–H287": 1.61}}, {"eV_higher": 0.8, "net_spin_moment_mu_B": 1, "new_bonds_angstrom": {"Ga107–Ga140": 2.74, "Ga137–H287": 1.73, "Al143–H287": 1.77, "O158–H286": 0.98, "O212–Al228": 1.97}, "broken_bonds_angstrom": {"O212–Al231": 2.62}}, {"eV_higher": 0.91, "net_spin_moment_mu_B": 1, "new_bonds_angstrom": {"N125–H286": 1.02, "N129–H287": 1.02, "Ga137–Al143": 2.35, "Ga140–Al143": 2.32, "Al143–O155": 1.76, "O181–Al213": 1.94, "Al214–O238": 1.97}, "broken_bonds_angstrom": {"N125–Al143": 3.96, "N129–Al143": 3.99, "Ga140–O155": 3.07}}, {"eV_higher": 2.11, "net_spin_moment_mu_B": 1, "new_bonds_angstrom": {"Ga107–Ga140": 2.58, "Ga137–Al143": 2.79, "Ga140–Al143": 2.73, "O155–H286": 0.97, "O158–H287": 0.98, "O181–Al213": 1.92, "Al214–O238": 2.0}, "broken_bonds_angstrom": {"Ga140–O155": 2.96, "O181–Al209": 2.51}}, {"eV_higher": 2.61, "net_spin_moment_mu_B": 1, "new_bonds_angstrom": {"Ga137–Al143": 2.74, "Ga140–Al143": 2.85, "O152–H287": 1.01, "O158–H286": 0.98, "O212–Al228": 1.98}, "broken_bonds_angstrom": {"Ga137–O152": 2.45, "O212–Al231": 2.56}}, {"eV_higher": 2.86, "net_spin_moment_mu_B": 1, "new_bonds_angstrom": {"N125–H287": 1.02, "Ga137–Al143": 2.64, "Ga140–Al143": 2.39, "O152–H286": 1.02}, "broken_bonds_angstrom": {"N125–Al143": 2.85, "Ga137–O152": 2.49}}]}, "charge −1": {"r²SCAN": [{"eV_higher": 0.35, "net_spin_moment_mu_B": 0, "new_bonds_angstrom": {"Ga107–Ga140": 2.6, "Ga137–H286": 1.55, "Ga139–H287": 1.95, "Al143–H287": 1.63}}, {"eV_higher": 0.52, "net_spin_moment_mu_B": 0, "new_bonds_angstrom": {"Ga107–H286": 1.6, "Ga137–Al143": 2.81, "Ga140–H286": 1.82, "Ga140–H287": 1.64, "Al143–H287": 1.8}}, {"eV_higher": 0.63, "net_spin_moment_mu_B": 0, "new_bonds_angstrom": {"Ga107–Ga140": 2.68, "Ga107–H286": 1.72, "Ga137–H287": 1.56, "Al143–H286": 1.73}}, {"eV_higher": 0.68, "net_spin_moment_mu_B": 0, "new_bonds_angstrom": {"Ga107–H286": 1.61, "Ga137–Ga140": 2.7, "Ga137–H287": 1.67, "Al143–H286": 1.79, "Al143–H287": 1.71}}, {"eV_higher": 2.3, "net_spin_moment_mu_B": 0, "new_bonds_angstrom": {"Ga107–Ga140": 2.75, "Ga107–Al143": 2.82, "Ga137–Al143": 2.71, "Ga140–Al143": 2.65, "O155–H287": 1.0, "O158–H286": 0.98, "O181–Al213": 1.93, "Al214–O238": 2.0}, "broken_bonds_angstrom": {"Ga140–O155": 2.94, "O181–Al209": 2.43}}, {"eV_higher": 2.52, "net_spin_moment_mu_B": 0, "new_bonds_angstrom": {"Ga107–Ga140": 2.72, "Ga137–Al143": 2.7, "Ga140–Al143": 2.7, "O152–H287": 0.99, "O155–H286": 1.01, "O181–Al213": 1.89, "Al214–O238": 2.02}, "broken_bonds_angstrom": {"Ga140–O155": 2.95, "O181–Al209": 2.49}}, {"eV_higher": 3.05, "net_spin_moment_mu_B": 0, "new_bonds_angstrom": {"N123–H287": 1.02, "N125–H286": 1.02, "Ga137–Al143": 2.45, "Ga140–Al143": 2.39, "Al214–O238": 2.13}, "broken_bonds_angstrom": {"N123–Ga137": 3.12, "N125–Al143": 2.94}}, {"eV_higher": 3.28, "net_spin_moment_mu_B": 0, "new_bonds_angstrom": {"Ga107–Al143": 2.68, "N125–H287": 1.02, "Ga137–Al143": 2.53, "Ga140–Al143": 2.35, "Al214–O238": 2.12, "O225–H286": 0.99}, "broken_bonds_angstrom": {"N125–Al143": 2.81, "O238–Al279": 2.29}}]}, "charge −2": {"r²SCAN": [{"eV_higher": 0.34, "net_spin_moment_mu_B": 1, "new_bonds_angstrom": {"Ga107–H286": 1.7, "Ga137–Ga140": 2.59, "Ga140–H287": 1.68, "Al143–H286": 1.71, "Al143–H287": 1.74, "Al214–O238": 2.22}}, {"eV_higher": 0.58, "net_spin_moment_mu_B": 1, "new_bonds_angstrom": {"Ga107–Ga140": 2.66, "Ga107–H286": 1.69, "Ga137–H287": 1.58, "Al143–H286": 1.79, "Al143–H287": 1.88, "Al214–O238": 2.23}}]}, "charge −3": {"r²SCAN": [{"eV_higher": 0.03, "net_spin_moment_mu_B": 0, "new_bonds_angstrom": {"Ga107–Ga140": 2.52, "Ga107–H286": 1.84, "Ga137–Ga140": 2.59, "Ga140–H287": 1.69, "Al143–H286": 1.67, "Al143–H287": 1.76, "Al214–O238": 2.09}, "broken_bonds_angstrom": {"Ga140–O155": 2.33, "O238–Al279": 2.36}}, {"eV_higher": 0.47, "net_spin_moment_mu_B": 0, "new_bonds_angstrom": {"Ga107–Ga137": 2.6, "Ga107–H286": 1.83, "Ga137–Ga140": 2.59, "Ga137–H287": 1.67, "Al143–H286": 1.68, "Al143–H287": 1.7, "Al214–O238": 2.07}, "broken_bonds_angstrom": {"Ga137–O152": 2.31, "Al196–O234": 2.61, "O238–Al279": 2.34}}]}}, "charges_tried_and_not_held_with_the_passivant": {"r²SCAN": {"−4": "an electron lay in the stack's own empty states, wholly or in part"}}, "run_times": ["r²SCAN relaxation in our DFT code, 160 runs (284 to 286 atoms): 55 to 1,962 s each on 16 vCPUs (AMD EPYC, Intel Xeon, Intel Xeon 6975P-C, Intel Xeon Platinum 8488C).", "search of the defect's forms with the learned potential PET-MAD, 6 runs (284 to 286 atoms): 261 to 440 s each on 16 vCPUs (AMD EPYC, Intel Xeon).", "r²SCAN single point with a search for lower states in our DFT code, 20 runs (284 to 286 atoms): 111 to 1,279 s each on 16 vCPUs (AMD EPYC, Intel Xeon, Intel Xeon Platinum 8259CL).", "r²SCAN rough single points on the proposed forms in our DFT code, 16 runs (284 to 286 atoms): 80 to 341 s each on 16 vCPUs (AMD EPYC, Intel Xeon, Intel Xeon 6975P-C).", "relaxations with a learned potential, and not DFT, 36 runs (284 to 286 atoms): 5 to 24 s each on one shared H100.", "HSE06 relaxation in our DFT code, 6 runs (285 to 286 atoms): 204 to 664 s each on 16 vCPUs (AMD EPYC, Intel Xeon).", "HSE06 single point with a search for lower states in our DFT code, 8 runs (284 to 285 atoms): 33 to 64 s each on one H200.", "HSE06 relaxation in our DFT code, 7 runs (284 atoms): 13 to 27 s each on one H200.", "r²SCAN single point with a search for lower states in our DFT code, 8 runs (284 to 286 atoms): 13 to 21 s each on one H100.", "HSE06 relaxation in our DFT code, 3 runs (286 atoms): 295 to 389 s each on 32 vCPUs (AMD EPYC).", "HSE06 relaxation in our DFT code, 18 runs (284 to 286 atoms): 16 to 37 s each on one H100.", "HSE06 single point with a search for lower states in our DFT code, 17 runs (284 to 286 atoms): 35 to 87 s each on one H100.", "r²SCAN relaxation in our DFT code, 31 runs (284 to 286 atoms): 10 to 39 s each on one H100.", "HISS single point with a search for lower states in our DFT code, 10 runs (284 to 286 atoms): 50 to 124 s each on one H100.", "HISS single point with a search for lower states in our DFT code, 7 runs (284 to 285 atoms): 48 to 80 s each on one H200.", "TASK single point with a search for lower states in our DFT code, 7 runs (284 to 286 atoms): 12 to 19 s each on one H100.", "TASK single point with a search for lower states in our DFT code, 10 runs (284 to 286 atoms): 141 to 852 s each on 16 vCPUs (AMD EPYC, Intel Xeon, Intel Xeon Platinum 8259CL).", "r²SCAN displacements of hydrogen in our DFT code (286 atoms): 488 s on 16 vCPUs (AMD EPYC).", "HSE06 single point with a search for lower states in our DFT code, 2 runs (286 atoms): 2,241 to 2,743 s each on 32 vCPUs (Intel Xeon)."]}